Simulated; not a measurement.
{"formula": "UO(AsO4)", "space_group": "C2/c", "property": "effective masses", "method": {"name": "r²SCAN+U without spin–orbit coupling or phonons, as the bare bands' conductivity masses, averaged over each edge's carriers at 300 K", "program": "The DFT code and BoltzTraP2 26.3.1"}, "notes": ["A carrier's mass is the harmonic mean over directions.", "The distance to the next band is the least at one k-point, among the states within 0.1 eV of the edge.", "The moments are held in their order, which a real crystal may have lost at 300 K. Another order, even of nearly the same energy, can halve or double a heavy mass.", "Values are capped at 50 mₑ. A heavier mass is only rough, and the interpolation's noise can make it far too light.", "These masses can depend strongly on the U, and with the same U two codes differed by a quarter in one of our tests. Real carriers in such a crystal may hop as small polarons, which are left out.", "In reality an actinide's 5f bands are much changed by spin–orbit coupling and by correlation, which are left out, so the figures for any edge that is made of them are only a rough guide.", "Coordinates of k are in the reciprocal axes of the conventional cell.", "The remaining notes are on the crystal's structure and ground state.", "The ground state's moments on uranium are the spins alone, without the orbital moments that spin–orbit coupling brings. The real moments on uranium, and their order, may be quite different, or they may vanish.", "In our tests on UO₂, CeO₂ and CeF₃, the gap in r²SCAN+U was about 1 to 3 eV too narrow (against the measured gaps in Chen and Kaltsoyannis, J. Phys. Chem. C 126, 11426, 2022; Lukens et al., Chemical Science, 2023; and Itoh et al., Journal of Luminescence, 2009).", "With spin–orbit coupling a gap in r²SCAN+U is usually too narrow, so it needn't be nearer the real one than the gap without.", "r²SCAN+U can choose the wrong magnetic order, or give one to a crystal that really has none."], "caution": "Some of these results are doubtful; see the notes after them.", "structure": {"cell": {"a": 8.245, "b": 7.918, "c": 8.05, "beta": 120.02}, "sites": [["U", "4a", 0, 0, 0], ["As", "4e", 0, 0.3873, 0.25], ["O", "4e", 0, 0.9402, 0.25], ["O", "8f", -0.0119, 0.2644, 0.0724], ["O", "8f", 0.1923, 0.5082, 0.3393]], "relaxed_in": "r²SCAN+U (U = 1 eV on uranium)", "starting_structure": "a calculated one from the Alexandria database"}, "values": {"electron_mass_mₑ": 3.3, "electron_masses_by_direction_mₑ": {"at 15° from a": 2.4, "along b": 3.0, "at 15° from the normal to the ab plane": 6.3}, "electron_density_of_states_mass_mₑ": 5.0, "effective_density_of_conduction_states_at_300_K_per_cm3": 2.8e+20, "conduction_bottom_at": "zone-boundary point k = (0, 1, 0)", "distance_to_the_next_conduction_band_of_its_spin_eV": 0.18, "hole_mass_mₑ": "over 50", "hole_masses_by_direction_mₑ": {"along a": "over 50", "along b": "over 50", "normal to the ab plane": "over 50"}, "hole_density_of_states_mass_mₑ": 43, "effective_density_of_valence_states_at_300_K_per_cm3": 7.1e+21, "valence_top_at": "zone-boundary point k = (0.5, 0.5, 0)", "distance_to_the_next_valence_band_of_its_spin_eV": 0.96}, "ground_state": {"method": "r²SCAN+U", "program": "dft", "energy_above_hull_meV_per_atom": 0, "magnetic_order": "antiferromagnetic"}, "notes_on_the_results": {"notes": ["The valence band comes within 0.02 eV of its top at the zone-boundary point k = (0, 1, 0) too.", "Holes, whose edge lies at the zone-boundary point k = (0.5, 0.5, 0): 1300 mₑ along a, 1400 along b and 68000 normal to the ab plane, with a harmonic mean of 2000. Their band comes within 0.02 eV of that edge at the zone-boundary point k = (0, 1, 0), where the gap counts as direct. Their density-of-states mass, with all bands and valleys, is 43.2 mₑ. At the edge's own wavevector, the next band of its spin lies 0.96 eV lower. Among the states within 0.1 eV of the edge, that vertical distance is no smaller.", "The remaining notes are on the crystal's structure and ground state.", "Learned potentials relaxed some other structures of this formula and put them higher, and DFT didn't calculate them, so one may still be lower."], "on_the_method": {"known_error": "We have no test on magnets or on bands as narrow as its electrons' and holes', whose masses depend strongly on the functional and the U, and whose real carriers often hop as small polarons."}}, "run_times": {"this_property": ["r²SCAN+U single point with band energies, 6 runs (14 atoms, 180 k-points, spin-polarised): from 80 s (bands at 122 k-points) to 2.6 min (bands at 320 k-points) on 16 vCPUs (Intel Xeon), summing to 11 min.", "BoltzTraP2, band interpolation and Boltzmann transport (14 atoms, 12 bands, 646 irreducible k-points): 15 s on 4 vCPUs (AMD EPYC).", "Together these used 3.0 vCPU-hours."]}}